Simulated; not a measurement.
{"material": "amorphous Sn₃₇In₂₇Si₂₂Ga₁₄ oxide", "nominal_atomic_percent": {"Ga": 5.01, "In": 9.66, "O": 64.22, "Si": 7.87, "Sn": 13.24}, "how_its_cells_were_made": "The learned potential PET-MAD-S 1.6 cooled 6 melts of about 98 atoms (starting temperature 3700 to 4200 K) at 81 to 92 K/ps, with its pressure corrected to DFT's, to 45% of their starting temperature, and then to 300 K in a few ps. VASP, in r²SCAN+rVV10 without spin, then relaxed each glass's atoms and volume at 0 K. Springs kept the hot anions from pairing. So fast a quench leaves more disorder than a real glass has, and the composition may really crystallise or unmix.", "cells": 6, "density": {"method": "The volume that VASP's r²SCAN+rVV10 gave after the learned potential's quench.", "known_error": "It was 4% from the measured density (root mean square) in 45 oxide glasses and dense films.", "g_per_cm3": 5.55}, "thermal_conductivity": {"method": "Calculated by the harmonic theory of Allen and Feldman, in r²SCAN+rVV10 without spin, by our plane-wave PAW DFT code. That relaxed each cell's atoms again at its volume, to 0.003 eV/Å, and found its force constants by perturbation theory, at 500 eV and Γ. They were interpolated to 4×4×4 wavevectors, with the long-ranged forces of the Born charges. A mode's diffusivity sums its couplings to the others by the heat flux, and we gave that sum's delta function a Gaussian's standard deviation of 1.1 to 1.2 meV, which is four spacings of the lower half of the modes. The modes have Bose–Einstein statistics, and the structure is frozen at every temperature. Anharmonicity, the long free paths of sound waves, any electrons' heat and a film's interfaces are left out.", "known_error": "It usually reads low, and it failed its check on films. For about 55 bulk oxide glasses at room temperature, it gave a median 0.8 of the measured value, and 0.65 to 1.1 for eight in ten. About a quarter of those were measured as diffusivities, which we multiplied by our own heat capacities. For 19 oxide and nitride films the median was 0.8 too, but that range was 0.5 to 1.6, and it predicted the changes between one laboratory's films no better than assuming none. In–Zn and In–Ga–Zn oxides read 0.45 to 0.75, and no oxide of Hf or Zr could be checked. Other temperatures are nearly unchecked, and the cold values can be much lower still, as Si₃N₄'s was at 100 K.", "numerical_tests": "In tests on three to fourteen oxide cells each, other k-points, a higher cutoff or HSE06 moved the value at 300 K by under 2%. Twice the atoms moved Al₂O₃'s by 2%, and SiO₂'s by −1 ± 8%. VASP's force constants, with our own sum, agreed within 3% in two cells.", "at_300_k_w_per_m_k": 0.691, "its_standard_error_over_the_cells": 0.01, "by_cell_at_300_k_w_per_m_k": {"1": 0.706, "2": 0.724, "3": 0.711, "4": 0.662, "5": 0.668, "6": 0.675}, "thermal_diffusivity_at_300_k_mm2_per_s": 0.296, "by_temperature_w_per_m_k": {"100 K": 0.394, "150 K": 0.515, "200 K": 0.596, "250 K": 0.652, "300 K": 0.691, "400 K": 0.74, "500 K": 0.767, "600 K": 0.784}}, "minimum_thermal_conductivity": {"method": "Cahill and Pohl's formula, for comparison, with the speeds of sound from Voigt's averages of VASP's r²SCAN+rVV10 elastic constants. For those a learned potential proposed how the ions follow a strain.", "known_error": "For about 75 oxides and nitrides, the value at 300 K was a median 1.0 times the measured one, and 0.7 to 1.6 for eight in ten. Such cells' Young's moduli average about a fifth under the measured ones, so the speeds are probably a tenth low.", "longitudinal_and_transverse_speeds_km_per_s": [5.16, 2.73], "at_300_k_w_per_m_k": 0.96, "at_high_temperature_w_per_m_k": 1.1}, "thermodynamics": {"method": "Our harmonic sums over the same r²SCAN+rVV10 modes of our DFT code, at constant volume.", "known_error": "They weren't checked against measurements. They leave out anharmonicity, expansion, the glass transition and the configurational entropy.", "heat_capacity_j_per_g_k": {"100 K": 0.176, "150 K": 0.261, "200 K": 0.329, "250 K": 0.381, "300 K": 0.421, "400 K": 0.475, "500 K": 0.507, "600 K": 0.527}, "vibrational_entropy_at_300_k_j_per_k_and_mole_of_atoms": 19.0, "zero_point_energy_mev_per_atom": 75.5}, "vibrations": {"method": "Our sums over the same harmonic r²SCAN+rVV10 modes and Allen–Feldman diffusivities of our DFT code, with the cells pooled. A participation ratio is 1 where all atoms share a mode's energy equally.", "known_error": "They weren't checked against measurements. In four cells of various glasses, VASP's wavenumbers agreed within about 5 cm⁻¹ (root mean square). So small a cell describes the lowest band poorly, and overstates a localised mode's participation ratio.", "columns": ["per cent of the modes", "their mean diffusivity in mm²/s", "per cent of the conductivity at 300 K", "their mean participation ratio at Γ", "per cent of the infrared intensity at Γ, by the Born charges of every cell"], "by_wavenumber_per_cm": {"0 to 100": [8.8, 0.582, 23.9, 0.24, 1.1], "100 to 200": [18.4, 0.397, 32.8, 0.34, 5.0], "200 to 300": [16.0, 0.278, 18.6, 0.4, 9.8], "300 to 400": [11.8, 0.183, 8.1, 0.3, 11.2], "400 to 500": [11.4, 0.185, 6.8, 0.26, 15.5], "500 to 600": [11.1, 0.192, 5.8, 0.25, 15.8], "600 to 700": [7.7, 0.152, 2.6, 0.15, 9.9], "700 to 800": [5.2, 0.078, 0.7, 0.08, 5.7], "800 to 900": [3.4, 0.06, 0.3, 0.05, 7.8], "900 to 1000": [3.2, 0.083, 0.3, 0.07, 8.1], "1000 to 1100": [2.2, 0.077, 0.1, 0.05, 7.2], "1100 to 1200": [0.7, 0.05, 0.0, 0.03, 2.9]}}, "dielectric_response": {"method": "Perturbation theory in r²SCAN+rVV10 by our DFT code, on a shifted 2×2×2 mesh, with the ions' part from the harmonic modes at Γ. One soft mode can dominate that part in a cell, so these are medians over every cell.", "known_error": "These weren't themselves checked against measurements. In 356 oxide cells both constants were a median 2% above those of a method in VASP, whose static constant erred by about 25% against measured oxides. That one was 1.6 to 1.8 times too high for five of nine films with much La or Zr, and only 0.4 to 0.6 of the four highest measured constants, those of Nb₂O₅, SrTa₂O₆, LaLuO₃ and a bismuth borate.", "electronic_dielectric_constant": 3.69, "static_dielectric_constant": 12.3, "mean_born_charges_e": {"Ga": 3.02, "In": 3.31, "O": -1.95, "Si": 3.32, "Sn": 3.96}}, "run_times": ["r²SCAN+rVV10 relaxation, perturbation theory with a field and Allen–Feldman sums in our DFT code, 6 runs (98 to 100 atoms): 459 to 610 s each on 16 vCPUs (AMD EPYC)."]}